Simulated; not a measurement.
{"formula": "Ba4SbOTe", "space_group": "Cmcm", "property": "Bader charges", "method": {"name": "r²SCAN+rVV10, with Bader's analysis of the density", "program": "our DFT code", "known_error": "In our tests on over 100 crystals, our DFT code's and VASP's mean charges of an element differed by 0.01 e in the median, and by about 0.3 e at most, in perchlorates, where our DFT code's match a calculation with all the electrons."}, "notes": ["Sites are numbered by element in the order of the structure's list, and are given only where an element's atoms differ by 0.05 e or more.", "A Bader charge is not an oxidation state: in a salt it's usually smaller, and in an alloy it also counts how the atoms share the space.", "Our own script averages the atoms' charges, and gives any maximum of the density on a bond between two like atoms of a non-metal or metalloid to those atoms.", "Electrons between the atoms, as in an electride, count as an atom's unless the density has a maximum there.", "The values leave out spin–orbit coupling."], "values": {"mean_charges_e": {"Ba": 1.25, "Sb": -1.98, "O": -1.48, "Te": -1.54}, "charges_of_unlike_sites_e": {"Ba1": 1.21, "Ba2": 1.33, "Ba3": 1.23}, "mean_basin_volumes_Å3": {"Ba": 30.1, "Sb": 57.5, "O": 16.8, "Te": 54.6}}, "structure": {"cell": {"a": 7.323, "b": 18.718, "c": 7.272}, "sites": [["Ba", "4c", 0, 0.0679, 0.25], ["Ba", "4c", 0, 0.4158, 0.25], ["Ba", "8d", 0.25, 0.25, 0], ["Sb", "4c", 0, 0.8863, 0.25], ["O", "4c", 0, 0.2762, 0.25], ["Te", "4c", 0, 0.6114, 0.25]], "relaxed_in": "r²SCAN+rVV10", "starting_structure": "a calculated one from the Alexandria database"}, "ground_state": {"method": "r²SCAN+rVV10", "program": "our DFT code", "energy_above_hull_meV_per_atom": 66, "magnetic_order": "none"}, "run_times": {"this_property": ["Our DFT code, r²SCAN+rVV10 single point with Bader charges (14 atoms, 200 k-points): 26 s on 16 vCPUs (AMD EPYC)."]}}